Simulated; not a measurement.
{"formula": "SrMgF4", "space_group": "Cmc2_1", "property": "point defect", "of": {"defect": "S on F's site", "site": ["F", "4a", 0, 0.0844, 0.5743]}, "method": {"name": "r²SCAN supercell at one k-point, searched from several starting structures in PBEsol, relaxed in VASP, given its energies by single points in our DFT code, corrected for its size, and set against HSE06's band edges", "program": "VASP 6.6.1 for the supercells' structures, with our DFT code for their energies, our DFT code for the band edges and the permittivity, and pydefect 0.10.1 for the correction", "known_error": "Twenty-four acceptors' levels were 0.26 eV from measured ones on average, and mostly too deep; formation energies were 0.5 eV off for Schottky and Frenkel pairs, nearly all in halides, and a like calculation of neutral oxygen vacancies was 0.8 eV off. All those tests but the oxygen vacancies' had VASP's energies for the supercells, and not our DFT code's. The cells weren't relaxed again in our DFT code, which would usually change the energies only slightly. A capture's relaxation and emission peak are more sensitive to that."}, "notes": ["The remaining notes are on the crystal's structure and ground state.", "The gap of a halide in r²SCAN is typically 25 to 35% too narrow, by our tests."], "caution": "Some of these results are doubtful; see the notes after them.", "values": {"host_band_gap_eV": 9.12, "stable_charges": [3, 1, 0, -1], "further_charges_may_be_stable": true, "transition_levels": [{"charges": "+3/+1", "above_valence_band_eV": 2.58, "below_conduction_band_eV": 6.55}, {"charges": "+1/0", "above_valence_band_eV": 3.69, "below_conduction_band_eV": 5.43}, {"charges": "0/-1", "above_valence_band_eV": 4.44, "below_conduction_band_eV": 4.68}], "formation_energy_with_fermi_level_at_valence_band_top_eV": {"+3": null, "+2": -3.69, "+1": null, "0": 2.51, "-1": 6.95}, "formation_energy_with_fermi_level_in_mid_gap_eV": 2.39, "growth_for_these_energies": {"favours_the_defect": "most", "chemical_potentials_from_elements_at_0_K_eV": {"S": 0.0, "F": -3.9}, "in_equilibrium_with": ["the phases into which the crystal would decompose, in its place", "elemental S", "solid SrF₂ from the Materials Project", "solid SrS from the Materials Project"]}, "unpaired_electrons": {"+3": null, "+1": null, "0": 1, "-1": 0}, "capture_of_a_carrier": {"charge_before": 0, "captures": "electron", "zero_phonon_line_eV": 4.68, "relaxation_energy_eV": null, "mean_phonon_energy_meV": null, "huang_rhys_factor": null, "classical_barrier_to_nonradiative_capture_eV": null, "emission_peak_if_radiative_eV": null, "emission_width_at_300_K_eV": null}}, "structure": {"cell": {"a": 3.942, "b": 14.403, "c": 5.61}, "sites": [["Sr", "4a", 0, 0.1578, 0], ["Mg", "4a", 0, 0.4156, 0.0532], ["F", "4a", 0, 0.0844, 0.5743], ["F", "4a", 0, 0.2984, 0.2457], ["F", "4a", 0, 0.3384, 0.7684], ["F", "4a", 0, 0.4659, 0.3888]], "relaxed_in": "r²SCAN", "starting_structure": "a measured one from the Crystallography Open Database"}, "ground_state": {"method": "r²SCAN", "program": "our DFT code", "energy_above_hull_meV_per_atom": 18, "magnetic_order": "none"}, "notes_on_the_results": {"notes": ["Charges from +3 to −1 were calculated, in a supercell of 72 atoms whose images lie 10.9 Å apart. There, at one mean-value k-point, away from Γ, VASP relaxed 17 defect structures with PBEsol, and then, with r²SCAN, the best at each charge that the defect held. A relaxation stops, often at its first step in the second functional, once it is predicted to gain under 4 meV more in the first or 8 meV in the second, and that gain is counted. One that runs out of steps may have up to 50 meV left. The size correction (after Kumagai and Oba) uses a static permittivity of 6.8 to 16.4 by axis. Of three sites it is on the one that is lowest at a charge of −1, by 0.62 and 0.91 eV in PBEsol. Its other charges were started only there, and on another site its levels may differ. Of the four sites that F has, only three were calculated.", "Aligned by the mean electrostatic potential, HSE06's valence-band top lies 1.08 eV below r²SCAN's, and its conduction-band bottom 0.30 eV above r²SCAN's, whose gap is 7.75 eV with the supercell's settings. Unless it is said below, a deep level stays put while those edges move, so its depth changes by that edge's shift.", "The formation energies and levels are from single points in our DFT code with r²SCAN, at the same k-point, on the structures that VASP relaxed: the perfect cell's and the defect's at charges of +3, +2, +1, 0 and −1. The elements' energies are our DFT code's too, as the chemical potentials are. The structures, the spins, the orbitals that decide which states count and the relaxation that follows a capture are VASP's. So are r²SCAN's own gap and band edges above.", "The level (+3/+1) takes more than one electron at once, but there the charge +2 lies 0.07 eV higher, so near that a negative U isn't shown.", "At a charge of −1, it has 2 Mg at 2.30 Å and 3 Sr at 2.92 to 3.08 Å, where F had 2 Mg at 1.97 Å and 1 Sr at 2.61 Å, and lies 0.7 Å off the site. At a charge of 0, with one unpaired electron and 83% of the atoms' spin on one S, it has 2 Mg at 2.38 Å, 1 F at 2.79 Å and 2 Sr at 2.93 to 3.13 Å, where F had 2 Mg at 1.97 Å, 1 Sr at 2.61 Å and 1 F at 2.74 Å, and lies 0.8 Å off the site, and 2 F atoms have moved 0.6 to 0.7 Å away from the defect's site. At a charge of +1, it has 2 F at 1.84 to 2.24 Å, where F had 2 Mg at 1.97 Å and 1 Sr at 2.61 Å (of which 1 Sr is now 3.16 Å away and 2 Mg are now 2.47 to 2.58 Å away), and lies 1.1 Å off the site, and one F atom has moved 0.7 Å away from the defect's site. At a charge of +3, it has 4 F at 1.78 to 2.06 Å, where F had 2 Mg at 1.97 Å and 1 Sr at 2.61 Å (of which 1 Sr is now 4.23 Å away and 2 Mg are now 2.61 Å away), and lies 1.4 Å off the site, and 2 F atoms have moved 0.7 Å towards the defect's site.", "These energies put the crystal 18 meV per atom above its competing phases of other formulas, which is within the functional's error, so it is taken as level with them, which narrows the chemical potentials' range or fixes them.", "At a charge of 0 the defect can capture an electron from the conduction-band bottom, which frees 4.68 eV. The energy that the atoms then give to phonons is too sensitive to the small forces that were left on the initial structure, so it isn't given, and nor is what follows from it. Any error in HSE06's gap passes into these energies.", "At a charge of +3 at least one starting structure didn't settle, or rearranged the whole cell, and is left out.", "F₂ is taken as no richer than at 1000 K and 1 bar, and all else is at 0 K. With the Fermi level near enough to the valence-band top, or less than 2.17 eV below the conduction-band bottom, its energy is below zero, so it would form until it had pushed the Fermi level back.", "The size correction reaches 2.2 eV, so the energy at a charge of +3 is less sure. No charge more positive than +3 was calculated, though it may reach one, so a level may be missing, and the formation energy too high. Only the nearest neighbours are listed, so longer bonds may be left out. HSE06 often makes so wide a gap too narrow, by a few tenths of an eV or, in the widest, by over 2 eV, so levels may lie further from one edge or both than is given, and one just inside the true gap may be missed. The edges' error also passes into the formation energies of charged states, and of those with a shallow or localised carrier.", "Another form of this crystal is 2 meV per atom lower, so this one may be unstable to a distortion that this supercell can't hold.", "With two or more holes, this defect may have a lower structure than the search found, since the atoms around it can then bond or move in more ways than were tried. So the values that this is likeliest to change aren't given, and the others are for the structures that were found."]}, "run_times": {"this_property": ["Our DFT code, r²SCAN single point, 7 runs: from 10 s (12 atoms, 60 k-points) to 66 s (72 atoms, 1 k-point, spin-polarised) on 4 vCPUs, summing to 4.9 min.", "Our DFT code, HSE06 single point with band energies (12 atoms, 36 k-points, bands at 3 k-points): 34 s on 16 vCPUs (AMD EPYC).", "Our DFT code, r²SCAN single point with band energies (12 atoms, 144 k-points, bands at 4 k-points): 12 s on 4 vCPUs (AMD EPYC).", "Our DFT code, r²SCAN DFPT Γ-point phonons, permittivity and Born charges with their ground state (12 atoms, 60 k-points, further k-points of its own for the field's response): 22 s on 16 vCPUs (AMD EPYC).", "pydefect, finite-size charge corrections, 20 runs: 2 to 3 s each on 4 vCPUs, summing to 41 s.", "Its runs, timed or not, include those on the perfect crystal, and any on an element, but not those behind its hull of competing phases."]}}